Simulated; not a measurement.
{"formula": "Rb3AgI2", "space_group": "I4/mmm", "property": "electric field gradients and quadrupole couplings", "method": {"name": "r²SCAN+rVV10", "program": "dft", "known_error": "In our tests on 74 crystals, 83 quadrupole couplings of various elements lay typically 10% from the measured ones, and within 25% four times in five, though small ones can be far off."}, "notes": ["The gradients are for atoms at rest. Vzz is the tensor's principal value of largest size. A coupling is the size of eQVzz/h, for the isotope's tabulated quadrupole moment Q (Stone, IAEA, INDC(NDS)-0833, 2021). A site's number counts its element's sites in the structure's order.", "Spin–orbit coupling is left out, which can move the gradients at and beside I. In our tests it moved some heavy elements' by next to nothing, and Bi's in Bi₂Se₃ by over half.", "The remaining notes are on the crystal's structure and ground state.", "r²SCAN+rVV10 puts Cu's and Ag's filled d levels too high, so such a compound's gap is typically 1 to 2 eV too narrow, and can close."], "structure": {"cell": {"a": 5.137, "c": 21.775}, "sites": [["Rb", "2a", 0, 0, 0], ["Rb", "4e", 0, 0, 0.3349], ["Ag", "2b", 0, 0, 0.5], ["I", "4e", 0, 0, 0.1671]], "relaxed_in": "r²SCAN+rVV10", "starting_structure": "a calculated one from the Alexandria database"}, "values": {"sites": {"Rb1": {"Vzz_1e21_V_per_m2": -1.38, "asymmetry": 0.0, "isotope": "87Rb", "quadrupole_coupling_size_MHz": 4.46, "highest_NQR_line_MHz": 2.23}, "Rb2": {"Vzz_1e21_V_per_m2": 0.8, "asymmetry": 0.0, "isotope": "87Rb", "quadrupole_coupling_size_MHz": 2.6, "highest_NQR_line_MHz": 1.3}, "Ag": {"Vzz_1e21_V_per_m2": 0.24, "asymmetry": 0.0}, "I": {"Vzz_1e21_V_per_m2": 0.43, "asymmetry": 0.0, "Vzz_axis": "along c (towards a neighbouring Rb)", "isotope": "127I", "quadrupole_coupling_size_MHz": 7.23, "highest_NQR_line_MHz": 2.17}}}, "ground_state": {"method": "r²SCAN+rVV10", "program": "dft", "energy_above_hull_meV_per_atom": 102, "magnetic_order": "none"}, "notes_on_the_results": {"notes": ["By Löwdin's projections, I's p orbital along the axis of Vzz holds 1.92 electrons, and the two across it 1.92 each on average. These counts move charge from anions to cations, so they compare only between sites with like neighbours, and to about 0.03 electron. In our tests an imbalance of under 0.2 electron followed the gradient poorly."]}, "run_times": {"this_property": ["r²SCAN+rVV10 single point with electric field gradients (6 atoms, 128 k-points): 15 s on 4 vCPUs (Intel Xeon).", "r²SCAN+rVV10 single point (6 atoms, 128 k-points): 28 s on 4 vCPUs (Intel Xeon).", "Together these used 2.9 vCPU-minutes."]}}